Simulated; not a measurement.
{"formula": "V2Co3Rh3", "space_group": "Pmmm", "property": "magnetic ground state among collinear orders", "method": {"name": "r²SCAN", "program": "dft", "known_error": "On metals of V to Ni other than oxides and halides in our tests, it told rightly whether a magnet has a net moment or is an antiferromagnet in 82 of 96, made strong magnets' net moments 14% too large on average, and gave moments to 13 of 22 that have no magnetic order. Its competing phases and elements may have used any of our builds. Put on one zero, their energies agreed within 0.13 meV per atom in nine of ten, but about one magnetic run in fifty ended in another state."}, "notes": ["The moments are spins alone, and a site's is that within a sphere whose radius is about 0.4 of its atom's shortest bond.", "A label such as Co1 counts that element's sites, in the structure's order.", "Moments that are too large can reverse the polarisation's sign, as they do in iron.", "r²SCAN puts the magnetic metals Cr, Fe and Co too low in energy beside many of their compounds, so one that has been made can seem unstable, most of all where that element is among its competing phases.", "In our tests r²SCAN made most magnetic metals' net moments too large, a few by over half. A weak moment can be several times too large, and even a large one may not be real."], "caution": "Some of these results are doubtful; see the notes after them.", "structure": {"cell": {"a": 3.598, "b": 3.683, "c": 7.537}, "sites": [["V", "2q", 0, 0, 0.2453], ["Co", "1b", 0.5, 0, 0], ["Co", "1e", 0, 0.5, 0], ["Co", "1g", 0, 0.5, 0.5], ["Rh", "1d", 0.5, 0, 0.5], ["Rh", "2t", 0.5, 0.5, 0.2415]], "relaxed_in": "r²SCAN", "starting_structure": "a calculated one from the Alexandria database"}, "values": {"magnetic_order": "ferrimagnetic", "kind_of_order_is_decided_in_this_method": true, "net_moment_μB_per_formula_unit": 3.38, "magnetisation_T": 0.39, "site_moments_μB": {"V": -1.12, "Co1": 1.62, "Co2": 1.72, "Co3": 1.91, "Rh1": 0.44, "Rh2": 0.28}, "spin_polarisation_at_fermi_level_percent": -75, "list_of_orders": [{"order": "the ground state's order (spins opposed in none of the Co1–Co2 pairs at 2.57 Å, all of the Co1–V pairs at 2.58 Å, all of the Co3–V pairs at 2.66 Å and none of the Co2–Co3 pairs at 3.77 Å)", "energy_meV_per_magnetic_atom": 0}, {"order": "spins opposed in half of the Co1–Co2 pairs at 2.57 Å and all of the Co2–Co3 pairs at 3.77 Å (0.1 μB on V)", "energy_meV_per_magnetic_atom": 54}, {"order": "spins opposed in none of the Co1–Co2 pairs at 2.57 Å, all of the Co1–V pairs at 2.58 Å, none of the Co3–V pairs at 2.66 Å and all of the Co2–Co3 pairs at 3.77 Å (0.5 μB on V)", "energy_meV_per_magnetic_atom": 54}, {"order": "spins opposed in all of the Co1–Co2 pairs at 2.57 Å, all of the Co1–V pairs at 2.58 Å, all of the Co3–V pairs at 2.66 Å and all of the Co2–Co3 pairs at 3.77 Å (0.5 μB on V)", "energy_meV_per_magnetic_atom": 56}]}, "ground_state": {"method": "r²SCAN", "program": "dft", "energy_above_hull_meV_per_atom": 38}, "notes_on_the_results": {"notes": ["By their coarse meshes of k-points, the list's energies can be several meV off.", "The polarisation is averaged over about 0.1 eV, and is negative since it favours the minority spin.", "Spins are opposed in all of the Co1–V pairs at 2.58 Å and in all of the Co2–V pairs at 2.61 Å.", "This is the lowest state found from 30 collinear starts. The list's distances and energies, per V or Co atom, are from rougher runs with fewer k-points, on the structure relaxed from parallel spins. Some spins of a parallel start turned over by themselves, so there is no relaxed parallel state to compare with. The list leaves out further states, from +59 up."]}}